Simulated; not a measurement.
{"formula": "Sr2CaUO6", "space_group": "P2_1/c", "property": "orbital make-up of the electronic states", "method": {"name": "r²SCAN, with Löwdin's projections of the states", "program": "our DFT code", "known_error": "In our tests on 61 crystals, our DFT code and VASP agreed within 0.05 eV on a centre and 1 point on a share nine times in ten, but another choice of orbitals often changes a share by 10 to 60% of itself, and typically moves a centre by 0.1 eV, or by 0.3 for an early metal's d and 0.7 for a metal's p."}, "notes": ["Our DFT code projects the states on free atoms' orbitals, made orthogonal by Löwdin's method, and our own script averages over energy, so counts and shares are approximate.", "A shell's centre is the mean energy of the middle 80% of its filled states, over all its element's atoms, and its marks are the means around their 10% and 90% points. Its count includes its share of the bonds, so a formally empty shell has one too.", "What a shell has below the lowest energy that is counted, as in the 2s bands of N, O and F, is left out, so its count can be short.", "Energies are from the valence-band top, and states are counted down to −12 eV. A shell may have gaps between its marks, so its centre is a mean and needn't be a level. Weight in a distant band can pull a mark far out, and the centre too.", "In reality the 5f states of U are much changed by spin–orbit coupling and by correlation, which are left out, so their figures are only a rough guide.", "The shares of the highest filled and the lowest empty state are means over any states that are degenerate with them. Those within 0.3 eV can differ, since a flatter band nearby can outweigh that state.", "The rest of the states lies in shells that aren't named, such as most elements' outer s, or in no orbital, as between the atoms. Most metals' empty p shells aren't projected on, so their neighbours' counts and shares take in part of that weight.", "The empty d shells of Sr and Ca are projected on for the shares, and not for the counts.", "The d shells of Sr, Ca and U are wide enough to take in part of the neighbours' states, so their weight in the filled states can be too high.", "The remaining notes are on the crystal's structure and ground state.", "Where empty 5f levels set the gap, that in r²SCAN can be far narrower than a hybrid functional's, and we haven't tested it against measurement.", "With spin–orbit coupling a gap in r²SCAN is usually too narrow, so it needn't be nearer the real one than the gap without."], "values": {"filled_shells": {"U 6d": {"electrons_per_atom": 1.8, "centre_eV": -2.82, "lower_mark_eV": -3.2, "upper_mark_eV": -2.2}, "U 5f": {"electrons_per_atom": 2.5, "centre_eV": -1.58, "lower_mark_eV": -2.2, "upper_mark_eV": -0.4}, "O 2p": {"electrons_per_atom": 4.9, "centre_eV": -1.62, "lower_mark_eV": -3.0, "upper_mark_eV": -0.4}}, "shares_within_0.3_eV_of_the_valence_band_top_percent": {"O 2p": 82, "U 5f": 7, "Sr 4d": 2, "Ca 3d": 1, "the rest": 8}, "shares_within_0.3_eV_of_the_conduction_band_bottom_percent": {"U 5f": 99, "Sr 4d": 1}, "shares_of_the_highest_filled_state_percent": {"O 2p": 81, "U 5f": 10, "the rest": 9}, "shares_of_the_lowest_empty_state_percent": {"U 5f": 98, "Sr 4d": 1}}, "structure": {"cell": {"a": 5.929, "b": 6.087, "c": 10.301, "beta": 124.89}, "sites": [["Sr", "4e", 0.2343, 0.0482, 0.7475], ["Ca", "2a", 0, 0, 0], ["U", "2d", 0.5, 0, 0.5], ["O", "4e", 0.1678, 0.1888, 0.4509], ["O", "4e", 0.2523, 0.72, 0.4393], ["O", "4e", 0.3688, 0.0425, 0.2655]], "relaxed_in": "r²SCAN", "starting_structure": "a calculated one from the Materials Project"}, "ground_state": {"method": "r²SCAN", "program": "our DFT code", "energy_above_hull_meV_per_atom": 0, "magnetic_order": "none"}, "run_times": {"this_property": ["Our DFT code, r²SCAN single point with density of states, 2 runs (20 atoms, 60 k-points, 630-point k-mesh for the density of states): 41 to 45 s each on 16 vCPUs (AMD EPYC).", "Of these, the runs added for the analysis of the shells (methods run: r²SCAN) used 12 vCPU-minutes.", "Of these, the runs added for the analysis of the band edges (methods run: r²SCAN) used 11 vCPU-minutes.", "A calculation may also rest on runs that weren't added for it."]}}